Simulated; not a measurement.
{"reaction": "SnCpMe3 → SnCpMe2 + Me", "what": "Loss of Me from (cyclopentadienyl)trimethyltin as a radical, in the gas", "ligands": {"Cp": "cyclopentadienyl", "Me": "methyl"}, "about": "Each species is calculated as one uncharged molecule in vacuum, in its lowest form found, whatever its form in a real solid, liquid or vapour. Molecules are chosen to fill series, and some have never been made.", "series": ["Loss of Me from MCpMe3 as a radical, in the gas", "Loss of Me from SnMe3Z as a radical, in the gas"], "method": {"program": "The DFT code, in Gaussian basis sets, with all electrons and scalar relativity (X2C).", "structures": "Shapes, conformers and spins were searched with the learned potential OrbMol-v2. The lowest few of each spin were then relaxed in PBE0-D3(BJ), which also gave the harmonic vibrations. That used x2c-TZVPPall on C and H, and the energies' basis on other atoms.", "energies": "Single points on those structures, each with a search for lower electronic states, in x2c-TZVPPall (quadruple zeta from K on) with added diffuse functions, and with no counterpoise correction. Open shells are unrestricted, and so is a singlet where that lowers it. Each species has the spin that is lowest in ωB97M-V, which is the main method. ωB97M(2) is a double hybrid.", "CCSD(T)": "On restricted Hartree–Fock orbitals, in x2c-TZVPPall, plus MP2's change on going to x2c-QZVPPall with added diffuse functions. Hf to Hg instead have cc-pwCVTZ-PP and cc-pwCVQZ-PP, with core potentials. The valence is correlated, with any shells just under it, and the rest is frozen. It isn't extrapolated to a complete basis.", "thermal_terms": "An ideal gas at 1 bar, of rigid rotors with PBE0-D3(BJ)'s unscaled harmonic vibrations. The entropy of modes under about 100 cm⁻¹ is damped by Grimme's formula. Only one conformer counts, so entropies and free energies of floppy molecules are rough. All the methods share these terms, and the spin–orbit shift.", "charges_and_bond_orders": "Intrinsic charges and spin populations come from the DFT code's own form of intrinsic atomic orbitals, and bond orders are Wiberg–Mayer indices in similar orbitals.", "spin_orbit_coupling": "Its shift is that of self-consistent two-component PBE0, in a triple-zeta basis with spin–orbit core potentials on heavy atoms. A light degenerate radical has its first-order lowering instead, and a free F, Cl or Br atom has its hydride's shift plus that lowering (an atom's from the DFT code's built-in PBE atom)."}, "check_against_measurements": "On 36 measured main-group bond enthalpies (nearly all to H, halogens or alkyls, and none of them to Ga or In), ωB97M-V is off by a mean of 10 kJ/mol (3.1%), and passes the marks that were set beforehand. Its changes between like molecules are 18% off, and 40 of the 40 clear ones have the right sign. The other methods' mean errors are PBE0-D3(BJ) 4.7% on 39, r²SCAN-D4 5.4% on 39, ωB97M(2) 3.3%, CCSD(T) 3.3% on 38. Cases that the two ωB97M functionals were probably fitted to don't count for those.", "check_of_the_search": "Of 139 random reactions that were searched again, with 2.5 times the effort and other random starts, 0 of 263 species and 2 of 32 saddles came out over 4 kJ/mol lower. The largest fall in a barrier was 41 kJ/mol (13%). The reaction enthalpies moved by a mean of 0.1 kJ/mol (0.04%). That leaves out 1 whose repeat hadn't ended.", "products_less_reactants": {"enthalpy_at_298_K_kJ_per_mol": {"ωB97M-V": 287.5, "PBE0-D3(BJ)": 275.6, "r²SCAN-D4": 254.1, "ωB97M(2)": 291.5, "CCSD(T)": 286.4}, "agreement": "The 5 values agree on its sign. They span 37 kJ/mol, or 13% of ωB97M-V's.", "its_parts_kJ_per_mol": {"ωB97M-V electronic energy": 302.1, "spin–orbit shift": -0.3, "PBE0-D3(BJ) zero-point energy": -18.3, "heating to 298 K": 3.9}, "PBE0-D3(BJ)_entropy_at_298_K_J_per_mol_K": 161, "ωB97M-V_Gibbs_energy_at_1_bar_kJ_per_mol": {"298 K": 240, "500 K": 206, "700 K": 171}, "D3(BJ)_dispersion's_part_of_PBE0's_value_kJ_per_mol": 8.7}, "the_broken_bond_in_PBE0-D3(BJ)": {"ligand": "Me", "distances_Å": {"Sn–C": 2.148}, "bond_order": 0.87, "relaxed_force_constant_N_per_m": 210, "ligand's_intrinsic_charge_e": -0.28, "ligand's_Bader_charge_e": -0.39, "electronic_energy_to_part_the_unrelaxed_fragments_kJ_per_mol": 326, "their_relaxation_afterwards_kJ_per_mol": {"the rest": -4, "the ligand": -32}}, "ceilings_on_the_rate": {"method": "A rough ceiling, as no path was searched: the equilibrium constant, times the rate at which the two products would rejoin if every collision of hard spheres 5 Å across did so, and at most kT/h. A barrier to rejoining, a change of spin or the need to line up makes the real rate lower, perhaps by powers of ten. It's the forward rate alone, in the high-pressure limit, so a small molecule at a reactor's pressure can be far slower, and a surface far faster. The rates aren't checked against measurements, and an error of 10 kJ/mol changes one 8-fold at 300 °C. The methods share their entropies, whose error can be tenfold too, and isn't in the spread.", "200 °C": {"log10_of_the_rate_per_s": {"ωB97M-V": -13.2, "PBE0-D3(BJ)": -11.9, "r²SCAN-D4": -9.5, "ωB97M(2)": -13.6, "CCSD(T)": -13.1}, "spread_across_methods_in_powers_of_ten": 4.1, "in_ωB97M-V": {"set_by": "the products' parting", "ΔH_kJ_per_mol": 288, "log10_of_the_prefactor_of_exp(−ΔH/RT)_per_s": 18.6}}, "300 °C": {"log10_of_the_rate_per_s": {"ωB97M-V": -7.6, "PBE0-D3(BJ)": -6.5, "r²SCAN-D4": -4.6, "ωB97M(2)": -8.0, "CCSD(T)": -7.5}, "spread_across_methods_in_powers_of_ten": 3.4, "in_ωB97M-V": {"set_by": "the products' parting", "ΔH_kJ_per_mol": 287, "log10_of_the_prefactor_of_exp(−ΔH/RT)_per_s": 18.5}}, "400 °C": {"log10_of_the_rate_per_s": {"ωB97M-V": -3.7, "PBE0-D3(BJ)": -2.8, "r²SCAN-D4": -1.1, "ωB97M(2)": -4.0, "CCSD(T)": -3.6}, "spread_across_methods_in_powers_of_ten": 2.9, "in_ωB97M-V": {"set_by": "the products' parting", "ΔH_kJ_per_mol": 286, "log10_of_the_prefactor_of_exp(−ΔH/RT)_per_s": 18.5}}}, "species": [{"species": "SnCpMe3", "name": "(cyclopentadienyl)trimethyltin", "formula": "C8H14Sn", "spin": "singlet", "starts_relaxed": {"by the learned potential": 32, "by DFT, until clearly higher": 1}, "in_PBE0-D3(BJ)": {"bonds_to_the_centre": [{"ligand": "Cp", "count": 1, "binds": "by 1 of its 5 possible donor atoms", "distances_Å": {"Sn–C": [2.227, 2.905, 2.911, 3.623, 3.627]}, "sum_of_those_bonds'_orders": 0.82, "relaxed_force_constant_N_per_m": 148, "ligand's_intrinsic_charge_e": -0.39}, {"ligand": "Me", "count": 2, "distances_Å": {"Sn–C": 2.148}, "bond_order": 0.87, "relaxed_force_constant_N_per_m": 210, "ligand's_intrinsic_charge_e": -0.28}, {"ligand": "Me", "count": 1, "distances_Å": {"Sn–C": 2.134}, "bond_order": 0.9, "relaxed_force_constant_N_per_m": 219, "ligand's_intrinsic_charge_e": -0.26}], "angles_degrees": {"C–Sn–C": [110, 112], "C–Sn–Cp": [107, 108]}, "centre's_charge_e": {"intrinsic": 1.22, "Bader": 1.61}, "dipole_moment_D": 1.78, "highest_filled_level_eV": -6.08, "orbital_gap_eV": 5.66, "zero_point_energy_kJ_per_mol": 501.2, "entropy_at_298_K_J_per_mol_K": 473, "strongest_harmonic_infrared_bands_[cm⁻¹,km/mol]": [[663, 35], [711, 42], [767, 108], [780, 151], [886, 118]], "atoms_Å": "Sn 0.000 0.000 0.000; C 3.002 -1.405 -1.464; C 2.277 -0.294 -1.779; C 0.876 -0.685 -1.929; C 0.868 -2.138 -1.776; C 2.131 -2.545 -1.463; H 4.058 -1.428 -1.234; H 2.649 0.715 -1.880; H 0.250 -0.208 -2.681; H -0.009 -2.762 -1.874; H 2.431 -3.558 -1.235; C -0.050 2.146 -0.079; H 0.965 2.539 -0.142; H -0.524 2.544 0.819; H -0.614 2.482 -0.949; C -1.999 -0.780 0.092; H -2.527 -0.357 0.947; H -1.969 -1.864 0.197; H -2.546 -0.527 -0.816; C 1.227 -0.725 1.588; H 0.635 -0.841 2.496; H 1.639 -1.691 1.299; H 2.045 -0.032 1.777"}}, {"species": "SnCpMe2", "name": "(cyclopentadienyl)dimethyltin", "formula": "C7H11Sn", "spin": "doublet", "⟨S²⟩_in_ωB97M-V": 0.756, "starts_relaxed": {"by the learned potential": 24, "by DFT, until clearly higher": 3}, "in_PBE0-D3(BJ)": {"bonds_to_the_centre": [{"ligand": "Cp", "count": 1, "binds": "by 1 of its 5 possible donor atoms", "distances_Å": {"Sn–C": [2.272, 2.804, 2.956, 3.514, 3.59]}, "sum_of_those_bonds'_orders": 0.92, "relaxed_force_constant_N_per_m": 116, "ligand's_intrinsic_charge_e": -0.34}, {"ligand": "Me", "count": 1, "distances_Å": {"Sn–C": 2.173}, "bond_order": 0.89, "relaxed_force_constant_N_per_m": 182, "ligand's_intrinsic_charge_e": -0.27}, {"ligand": "Me", "count": 1, "distances_Å": {"Sn–C": 2.156}, "bond_order": 0.92, "relaxed_force_constant_N_per_m": 192, "ligand's_intrinsic_charge_e": -0.24}], "angles_degrees": {"C–Sn–C": [110], "C–Sn–Cp": [106, 109]}, "centre's_charge_e": {"intrinsic": 0.85, "Bader": 1.14}, "centre's_intrinsic_spin_population": 0.7, "dipole_moment_D": 1.32, "highest_filled_level_eV": -5.28, "orbital_gap_eV": 2.57, "zero_point_energy_kJ_per_mol": 404.7, "entropy_at_298_K_J_per_mol_K": 439, "strongest_harmonic_infrared_bands_[cm⁻¹,km/mol]": [[314, 22], [762, 153], [863, 99], [1004, 23], [3058, 26]], "atoms_Å": "Sn 0.000 0.000 0.000; C 0.434 2.568 1.039; C 1.102 1.350 1.459; C 0.506 0.993 2.738; C -0.489 1.892 3.012; C -0.536 2.863 1.966; H 0.683 3.140 0.156; H 2.145 1.154 1.233; H 0.800 0.145 3.339; H -1.148 1.864 3.867; H -1.233 3.687 1.909; C 0.588 0.676 -1.980; H 1.666 0.822 -2.025; H 0.082 1.621 -2.185; H 0.295 -0.060 -2.728; C -2.120 0.278 0.277; H -2.273 0.798 1.222; H -2.510 0.878 -0.546; H -2.625 -0.687 0.301"}}, {"species": "Me", "name": "methyl radical", "formula": "CH3", "smiles": "[CH3]", "spin": "doublet", "⟨S²⟩_in_ωB97M-V": 0.753}], "run_times": ["search over shapes, conformers and spins, with the learned potential OrbMol-v2, 3 runs (4 to 23 atoms): 14 to 202 s each on 4 vCPUs (AMD EPYC).", "PBE0-D3(BJ) relaxations and vibrations, in the DFT code, 2 runs (19 to 23 atoms): 274 to 725 s each on 8 vCPUs (AMD EPYC).", "single points in four functionals, with PBE0's charges and bond orders, in the DFT code, 2 runs (19 to 23 atoms): 104 to 145 s each on 8 vCPUs (AMD EPYC).", "PBE0-D3(BJ) relaxations and vibrations, in the DFT code (4 atoms): 14 s on 4 vCPUs (Intel Xeon).", "single points in four functionals, with PBE0's charges and bond orders, in the DFT code (4 atoms): 15 s on 4 vCPUs (AMD EPYC).", "PBE0 single points without and with spin–orbit coupling, in the DFT code, 2 runs (19 to 23 atoms): 15 to 77 s each on 8 vCPUs (AMD EPYC).", "CCSD(T) in a triple-zeta basis, and MP2 in a quadruple-zeta one, in the DFT code, 2 runs (19 to 23 atoms): 751 to 1,923 s each on 32 vCPUs (AMD EPYC, Intel Xeon).", "CCSD(T) in a triple-zeta basis, and MP2 in a quadruple-zeta one, in the DFT code, in which at least one calculation stopped for want of memory (19 atoms): 292 s on 16 vCPUs (AMD EPYC).", "PBE0 single points without and with spin–orbit coupling, in the DFT code (4 atoms): 3 s on 4 vCPUs (AMD EPYC).", "CCSD(T) in a triple-zeta basis, and MP2 in a quadruple-zeta one, in the DFT code (4 atoms): 4 s on 4 vCPUs (AMD EPYC).", "PBE0-D3(BJ) single points of the two unrelaxed fragments, in the DFT code (19 atoms): 11 s on 8 vCPUs (AMD EPYC)."]}